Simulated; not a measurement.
{"formula": "CsYTe3O8", "space_group": "R-3", "property": "relaxed structure and ground state", "method": {"name": "vdW-DF-cx", "program": "VASP 6.6.1", "in_general": "The crystal is relaxed with density functional theory in VASP, a plane-wave PAW code, using vdW-DF-cx, a nonlocal van der Waals functional, with spin. DFT starts from a learned potential's guess (PET-MAD or PET-OMat) where that lies near the starting structure, and from the starting structure too where the guess goes far. A few collinear magnetic orders are tried wherever a moment survives, and the relaxation keeps the starting symmetry unless such an order lowers it. All this is at 0 K, for perfectly ordered crystals, without zero-point energy, spin–orbit coupling or a Hubbard U. VASP gives the energies, forces and stresses, and our own optimiser moves the atoms and the cell, with the stress corrected for the finite cutoff."}, "structure": {"cell": {"a": 7.298, "c": 28.86}, "sites": [["Cs", "6c", 0, 0, 0.1422], ["Y", "3a", 0, 0, 0], ["Y", "3b", 0, 0, 0.5], ["Te", "18f", 0.0022, 0.5067, 0.9416], ["O", "6c", 0, 0, 0.2605], ["O", "6c", 0, 0, 0.3795], ["O", "18f", 0.0071, 0.2505, 0.951], ["O", "18f", 0.0422, 0.5046, 0.1223]], "relaxed_in": "vdW-DF-cx", "starting_structure": "a measured one from the Crystallography Open Database", "before_relaxation": {"space_group": "R-3", "cell": {"a": 7.377, "c": 28.933}, "sites": [["Cs", "6c", 0, 0, 0.1426], ["Y", "3a", 0, 0, 0], ["Y", "3b", 0, 0, 0.5], ["Te", "18f", 0.0017, 0.4951, 0.94], ["O", "6c", 0, 0, 0.2593], ["O", "6c", 0, 0, 0.3819], ["O", "18f", 0.0063, 0.2477, 0.9513], ["O", "18f", 0.0424, 0.5274, 0.1228]]}}, "values": {"volume_Å3_per_atom": 17.07, "density_g_per_cm3": 5.48, "formation_energy_eV_per_atom": -1.783, "band_gap_eV": 3.32, "least_direct_gap_eV": 3.36, "magnetic_order": "none"}, "measured": ["Measured at 298 K: a = 7.377 Å and c = 28.933 Å (Kim et al., Inorganic Chemistry, 2014; COD 4341956). The relaxed volume is 2.4% smaller. In the measured cell, the relaxed fractional coordinates put every atom within 0.17 Å of its measured place."], "notes_on_the_results": {"notes": ["Relaxed CsYTe₃O₈: space group R-3, 26 atoms in the primitive cell, 17.07 Å³ per atom, 5.48 g/cm³", "Neighbours: Cs has 13 O at 3.10 to 3.82 Å. Y1 has 6 O at 2.29 Å [YO₆ octahedron, angles 86 to 94°]. Y2 has 6 O at 2.24 Å [YO₆ octahedron]. Te has 4 O at 1.87 to 2.15 Å. O1 has 3 Te at 2.13 Å and 1 Cs at 3.42 Å. O2 has 3 Te at 2.15 Å. O3 has 1 Te at 1.91 Å, 1 Y at 2.29 Å and 1 Cs at 3.24 Å. O4 has 1 Te at 1.87 Å, 1 Y at 2.24 Å and 3 Cs (1 at 3.10, 1 at 3.58 and 1 at 3.82 Å).", "Formation energy: −1.783 eV per atom, from bcc Cs (space group Im-3m), hcp Y (space group P6_3/mmc), trigonal Te (space group P3_121) and O₂ molecules.", "Magnetism: no moments survive from a start with parallel spins.", "Band gap (vdW-DF-cx): 3.32 eV, indirect, from the zone-boundary point k = (0, 0.5, 1) to a point near k = (0.36, 0.28, 0.5). The least direct gap is 3.36 eV, at a point near k = (0.5, −0.14, 0.25). Here k is in the reciprocal axes of the conventional cell."]}, "run_times": {"this_calculation": ["VASP, vdW-DF-cx single point, 2 runs (26 atoms): 77 s (16 k-points, spin-polarised, light settings) and 96 s (49 k-points) on 32 vCPUs (Intel Xeon).", "The learned potential PET-OMat, finite-difference Hessian to precondition DFT's relaxation (26 atoms): 11 s on 4 vCPUs (Intel Xeon).", "VASP, vdW-DF-cx relaxation (26 atoms, 16 k-points, 5 steps): 5.3 min on 32 vCPUs (Intel Xeon).", "VASP, vdW-DF-cx single point with band energies (26 atoms, 25 k-points, bands at 134 k-points): 9.0 min on 32 vCPUs (AMD EPYC).", "Together these used 9.2 vCPU-hours."]}}